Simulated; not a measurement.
{"formula": "Na2LuWO4(PO4)", "space_group": "Ibca", "property": "Bader charges", "method": {"name": "r²SCAN, with Bader's analysis of the density", "program": "our DFT code", "known_error": "In our tests on over 100 crystals, our DFT code's and VASP's mean charges of an element differed by 0.01 e in the median, and by about 0.3 e at most, in perchlorates, where our DFT code's match a calculation with all the electrons."}, "notes": ["Sites are numbered by element in the order of the structure's list, and are given only where an element's atoms differ by 0.05 e or more.", "A Bader charge is not an oxidation state: in a salt it's usually smaller, and in an alloy it also counts how the atoms share the space.", "Our own script averages the atoms' charges, and gives any maximum of the density on a bond between two like atoms of a non-metal or metalloid to those atoms.", "The values leave out spin–orbit coupling.", "The remaining notes are on the crystal's structure and ground state.", "In a wide-gap oxide of Ti, V, Nb, Ta, Mo or W, the gap in r²SCAN is typically 0 to 15% below the measured edge of absorption, by our tests."], "structure": {"cell": {"a": 6.776, "b": 11.983, "c": 17.966}, "sites": [["Na", "16f", 0.0055, 0.0573, 0.1542], ["Lu", "8d", 0.25, 0.3211, 0], ["W", "8e", 0, 0.25, 0.324], ["P", "8d", 0.25, 0.0679, 0], ["O", "16f", 0.041, 0.1292, 0.7697], ["O", "16f", 0.0728, 0.1484, 0.0065], ["O", "16f", 0.2146, 0.2268, 0.3804], ["O", "16f", 0.2409, 0.0086, 0.5683]], "relaxed_in": "r²SCAN", "starting_structure": "a calculated one from the Materials Project"}, "values": {"mean_charges_e": {"Na": 0.91, "Lu": 2.29, "W": 2.94, "P": 3.88, "O": -1.37}, "charges_of_unlike_sites_e": {"O1": -1.14, "O2": -1.57, "O3": -1.18, "O4": -1.58}, "mean_basin_volumes_Å3": {"Na": 9.7, "Lu": 11.2, "W": 11.7, "P": 2.7, "O": 17.0}}, "ground_state": {"method": "r²SCAN", "program": "our DFT code", "energy_above_hull_meV_per_atom": 21, "magnetic_order": "none"}, "run_times": {"this_property": ["Our DFT code, r²SCAN single point with Bader charges (52 atoms, 72 k-points): 38 s on 16 vCPUs (AMD EPYC)."]}}